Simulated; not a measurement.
{"property": "formation energy and charge levels of a defect in a 2D semiconductor or insulator", "host": "monolayer TiS₃ (ZrSe₃ type)", "formula": "TiS3", "defect": "the atoms of OH on an outer site of S", "symbol": "OH_S", "series": ["Groups on an outer site of S, in monolayer TiS₃, with what is put in changing", "Monolayers with OH on the site of an anion, with the host changing"], "method": "Plane-wave PAW DFT in our DFT code, on a free-standing monolayer that repeats only in its plane, with no symmetry and no vibrations. r²SCAN+rVV10 made 100 rough relaxations in a cell of 64 sites at one k-point, from different sites, remade bonds, random moves and net spins, and from the lowest neutral shapes among 120 relaxations in a learned potential. The search had no starts from the learned potential PET-MAD. In 3,051 other cases its starts gave a neutral form over 0.1 eV (4% of a typical gap) below the other first starts' in 1.0%, and such a form of another defect in 2.4%. That test covered only neutral states. r²SCAN+rVV10 relaxed the lowest few at each charge in the main cell of 192 sites at Γ, and HSE06, which has no dispersion here, relaxed the lowest few of those, and each charge's shape at the next. r²SCAN+rVV10 also tried HSE06's lowest. rev-vdW-DF2 relaxed only r²SCAN+rVV10's lowest, or failing that HSE06's. Each of these three functionals has its own lattice, which is held. Forces were brought under 0.025 eV/Å. The charges from −2 to +2 were tried. The screened hybrid is a single point on HSE06's structure. It is r²SCAN with a share of exact exchange that follows the sheet's calculated screening, from 8% at short range to 100% at long range. Spin–orbit coupling is only in the values that name it, which are single points with any moment along the normal. Each listed charge's lowest state in the main cell was tested by our DFT code's search for lower electronic states. A charged cell is corrected to a lone defect by our own form of the dielectric-slab correction (after Komsa and others, Phys. Rev. X 4, 031044), with r²SCAN+rVV10's static polarisabilities and the far atoms' potentials.", "lab_check_and_known_error": "This kind missed its lab check for levels, sites and ionisation energies, and passed it for the type of doping. The levels were measured by tunnelling in Mo and W dichalcogenides on substrates, while these sheets are free, and are themselves uncertain by 0.1 to 0.35 eV. With spin–orbit shifts added, HSE06's one-electron levels missed 21 measured depths by 0.30 eV on average (14% of the gap, against a mark of 10%), mostly by being shallower, and ordered 87% of clearly different pairs rightly. Its charge transition levels missed 12 by 0.29 eV (15%), the screened hybrid's by 0.27 (14%), and both ordered only 55% rightly. HSE06 had the measured type of doping in 24 of 26 cases, and the site, shape or spin in 10 of 14, some of them measured on thicker crystals, and two hosts' ionisation energies missed by 3% on average. Before doubtful measurements were set aside those were 25 of 29, 10 of 15 and, for three hosts, 6%. No formation energy was checked against a measurement. In r²SCAN+rVV10, and mostly in Mo and W dichalcogenides, a cell about twice as large moved formation energies and levels by 0.02 eV on average (under 1% of the mean energy or gap), though a shallow carrier's can move by 0.2. In that functional VASP repeated 49 formation energies to 0.02 eV on average (0.7% of their mean size), and 99 levels to under 0.01 eV (0.3% of the gap). In 59 cases from across this kind, a search with three times the starts found an HSE06 state that was over 0.1 eV lower (4% of a typical gap) at 10 of 195 charges, by up to 0.85 eV, though at none in a Mo or W dichalcogenide.", "definitions": "A defect counts as named while its guests stay near their sites and no other atom leaves its own by most of a bond. Other defects of the same atoms, such as swaps, weren't searched in full. Charge transition levels are thermodynamic, between the lowest shapes and spins found at each charge, and include the weakly screened energy of charging a sheet in vacuum. Of the band gaps, only the screened hybrid's and G₀W₀'s have that energy too, so a level just beyond another method's edge (a negative depth) can be inside a free sheet's gap. The screened hybrid's depths can be a few tenths of an eV too large, as its gap is mostly wider than G₀W₀'s and lacks spin–orbit coupling. A substrate or a dielectric would narrow the gap, and make donors and acceptors shallower. A carrier spreads over the cell if its mean weight on the outer half of the atoms is over 60% of that on all. A charge that is only such a carrier isn't counted, and a method that doesn't hold a charge has no value for its levels. A defect that is positive at mid-gap acts as a donor, and one that is negative as an acceptor, while a neutral one may still be a deep trap. There two charges are given where a level lies within 0.1 eV, and a neutral defect's spread carrier counts as given up. The screening length is 2π times the in-plane polarisability. One-electron levels are Kohn–Sham eigenvalues above that method's valence band, aligned by the far atoms with no charge correction. They're among the ten bands on either side of the last filled one, less those that spread over the cell. Without spin or spin–orbit coupling each holds two electrons. HSE06's solid reservoirs have r²SCAN+rVV10's cells, which are scaled to its own minimum unless they hold layers, chains or molecules. In a limit that is rich in one of the host's elements, the monolayer sets the other's, and no further compound is considered. A method in which the monolayer is unstable against its elements has no such limits. Heights count from the bent sheet, and nearest atoms are in Å from the defect's middle, with z along the normal. Moments are Hirshfeld's. A small v is a vacancy.", "notes": ["In r²SCAN+rVV10 the level to the charge +2 lies well inside the valence band, and isn't listed.", "At the charge -2, r²SCAN+rVV10 didn't hold a further electron at the defect."], "host_values": {"lattice_constants_Å": {"HSE06": [3.395, 5.007], "r²SCAN+rVV10": [3.401, 5.007], "rev-vdW-DF2": [3.396, 4.993]}, "bonds_in_HSE06_Å": {"S–S": [2.03], "Ti–S": [2.44, 2.47, 2.66]}, "band_gap_eV": {"HSE06": 1.09, "screened hybrid": 1.51, "r²SCAN+rVV10": 0.52, "rev-vdW-DF2": 0.3, "r²SCAN+rVV10 with spin–orbit coupling": 0.52, "G₀W₀ from r²SCAN, on HSE06's structure": 1.37}, "valence_band_from_the_vacuum_eV": {"HSE06": -5.76, "screened hybrid": -6.03, "r²SCAN+rVV10": -5.59, "rev-vdW-DF2": -5.58, "r²SCAN+rVV10 with spin–orbit coupling": -5.59}, "static_screening_length_in_r²SCAN+rVV10_Å": 69.6, "formation_energy_eV_per_formula_unit": {"HSE06": -4.48, "r²SCAN+rVV10": -4.47, "rev-vdW-DF2": -4.16}}, "formation_energy_when_neutral_eV": {"caution": "Some of these results are doubtful; see the notes after them.", "from O₂ gas, H₂ gas and α-S": {"HSE06": -0.75, "r²SCAN+rVV10": -1.24, "rev-vdW-DF2": -1.43}, "on the two limits": "They are lower bounds, since a guest's own compounds with the host's elements may form first, which can raise them by several eV.", "Ti-rich, with O from O₂ gas and H from H₂ gas": {"HSE06": -2.25, "r²SCAN+rVV10": -2.73, "rev-vdW-DF2": -2.82}, "S-rich, with O from O₂ gas and H from H₂ gas": {"HSE06": -0.75, "r²SCAN+rVV10": -1.24, "rev-vdW-DF2": -1.43}, "notes_on_the_results": {"caution": ["The defect overlaps its images, so this value depends on the cell's size. In r²SCAN+rVV10 it moves by +0.30 eV from Γ to the zone's boundary. In r²SCAN+rVV10 and rev-vdW-DF2 a carrier spreads over the cell, unlike in HSE06."]}}, "charge_with_the_Fermi_level_at_mid_gap": {"HSE06": "+1 or -1", "screened hybrid": "-1", "r²SCAN+rVV10": "-1", "rev-vdW-DF2": "-1"}, "charges_stable_within_the_gap": {"HSE06": [1, -1], "screened hybrid": [1, 0, -1]}, "charge_transition_levels": [{"transition": "(+1/0)", "caution": "Some of these results are doubtful; see the notes after them.", "from_the_vacuum_eV": {"HSE06": -5.3, "screened hybrid": -5.48, "r²SCAN+rVV10": -5.7, "rev-vdW-DF2": -5.98, "r²SCAN+rVV10 with spin–orbit coupling": -5.71}, "above_the_valence_band_eV": {"HSE06": 0.47, "screened hybrid": 0.55, "r²SCAN+rVV10": -0.12, "rev-vdW-DF2": -0.4, "r²SCAN+rVV10 with spin–orbit coupling": -0.12}, "below_the_conduction_band_eV": {"HSE06": 0.63, "screened hybrid": 0.96, "r²SCAN+rVV10": 0.64, "rev-vdW-DF2": 0.7, "r²SCAN+rVV10 with spin–orbit coupling": 0.64}, "notes_on_the_results": {"caution": ["The defect overlaps its images, so this value depends on the cell's size. In r²SCAN+rVV10 it moves by +0.22 eV from Γ to the zone's boundary. In r²SCAN+rVV10, rev-vdW-DF2 and r²SCAN+rVV10 with spin–orbit coupling a carrier spreads over the cell, unlike in HSE06. At the charge +1 the same atoms were 0.2 eV lower as another defect, in r²SCAN+rVV10's rough search, which isn't counted. In HSE06 the charge 0 is never the lowest (negative U)."]}}, {"transition": "(0/-1)", "caution": "Some of these results are doubtful; see the notes after them.", "from_the_vacuum_eV": {"HSE06": -5.33, "screened hybrid": -5.38, "r²SCAN+rVV10": -5.29, "rev-vdW-DF2": -5.3, "r²SCAN+rVV10 with spin–orbit coupling": -5.29}, "above_the_valence_band_eV": {"HSE06": 0.43, "screened hybrid": 0.64, "r²SCAN+rVV10": 0.3, "rev-vdW-DF2": 0.28, "r²SCAN+rVV10 with spin–orbit coupling": 0.3}, "below_the_conduction_band_eV": {"HSE06": 0.66, "screened hybrid": 0.86, "r²SCAN+rVV10": 0.22, "rev-vdW-DF2": 0.02, "r²SCAN+rVV10 with spin–orbit coupling": 0.22}, "notes_on_the_results": {"caution": ["The defect overlaps its images, so this value depends on the cell's size. In r²SCAN+rVV10 it moves by -0.21 eV from Γ to the zone's boundary. In r²SCAN+rVV10, rev-vdW-DF2 and r²SCAN+rVV10 with spin–orbit coupling a carrier spreads over the cell, unlike in HSE06. In HSE06 the charge 0 is never the lowest (negative U)."]}}, {"transition": "(+1/-1)", "caution": "Some of these results are doubtful; see the notes after them.", "from_the_vacuum_eV": {"HSE06": -5.32, "screened hybrid": -5.43, "r²SCAN+rVV10": -5.5, "rev-vdW-DF2": -5.64, "r²SCAN+rVV10 with spin–orbit coupling": -5.5}, "above_the_valence_band_eV": {"HSE06": 0.45, "screened hybrid": 0.6, "r²SCAN+rVV10": 0.09, "rev-vdW-DF2": -0.06, "r²SCAN+rVV10 with spin–orbit coupling": 0.09}, "below_the_conduction_band_eV": {"HSE06": 0.64, "screened hybrid": 0.91, "r²SCAN+rVV10": 0.43, "rev-vdW-DF2": 0.36, "r²SCAN+rVV10 with spin–orbit coupling": 0.43}, "notes_on_the_results": {"caution": ["At the charge +1 the same atoms were 0.2 eV lower as another defect, in r²SCAN+rVV10's rough search, which isn't counted."]}}], "agreement_of_the_methods": "HSE06, r²SCAN+rVV10 and rev-vdW-DF2 agree on the sign of the formation energy from the elements, and span 0.68 eV, or 48% of the largest. HSE06, screened hybrid, r²SCAN+rVV10 and rev-vdW-DF2 agree on its charge at mid-gap, though a level lies close to there. From the vacuum, the 4 functionals' (+1/0) levels span 0.68 eV, or 62% of HSE06's gap. From the vacuum, the 4 functionals' (0/-1) levels span 0.09 eV, or 8% of HSE06's gap. From the vacuum, the 4 functionals' (+1/-1) levels span 0.32 eV, or 29% of HSE06's gap.", "states": [{"charge": 1, "method": "HSE06", "net_spin_μB": 0, "structure": "One S lies 0.75 Å inwards and 0.80 Å sideways from a site of S, with 1 S at 2.06 Å and 2 Ti at 2.35 and 2.71 Å. One O lies 0.44 Å inwards and 0.20 Å sideways from a site of S, with 1 H at 0.96 Å and 2 Ti at 2.04 and 2.12 Å. One H lies 0.05 Å inwards and 0.69 Å sideways from a site of S, with 1 O at 0.96 Å. Those two sites are 2.02 Å apart, in one plane of atoms. Of the host's atoms, these have drawn apart: S–Ti from 2.66 to 3.11 Å.", "Bader_charges_e": ["S -0.36", "O -1.25", "H +0.59"], "one_electron_levels_in_the_gap_eV": {"HSE06": [], "r²SCAN+rVV10 with spin–orbit coupling": []}, "charge_correction_eV": 0.7, "nearest_atoms": ["S 0.43 -1.90 2.06", "O -0.15 0.51 2.33", "H -0.29 1.39 2.72", "Ti -1.63 -0.34 1.23", "S 1.34 -3.03 0.59", "Ti 1.64 -0.02 1.33", "S -0.07 3.66 2.71", "S -0.18 -4.50 2.93", "S -1.75 2.19 0.36", "S -0.02 -0.29 -0.56", "S -1.85 -2.85 0.35", "S 3.34 -1.16 2.79", "S -3.23 -1.34 2.79", "S -3.34 0.68 2.73", "S 1.61 2.30 0.38", "S 3.26 0.87 2.89", "Ti -0.18 -2.86 -1.40", "Ti 1.52 -5.45 1.41", "S 3.21 -4.32 2.86"], "next_states_found": [{"higher_by_eV": {"HSE06": 0.13}, "net_spin_μB": 0, "structure": "One O lies 0.55 Å sideways from a site of S, with 1 H at 0.97 Å, 1 S at 1.71 Å and 1 Ti at 2.19 Å. From it, that site's other neighbours are 1 Ti at 3.14 Å. One H lies 0.90 Å outwards and 0.97 Å sideways from a site of S, with 1 O at 0.97 Å."}]}, {"charge": 0, "method": "HSE06", "net_spin_μB": 1, "structure": "One O lies 0.55 Å inwards from a site of S, with 1 H at 0.96 Å and 2 Ti at 2.13 Å. From it, that site's other neighbours are 1 S at 2.32 Å. One H lies 0.40 Å outwards and 0.21 Å sideways from a site of S, with 1 O at 0.96 Å.", "largest_moments_μB": ["S 0.55", "O 0.19", "S 0.09", "S 0.06"], "Bader_charges_e": ["O -1.17", "H +0.60"], "one_electron_levels_in_the_gap_eV": {"HSE06": ["0.83: down, empty, 70% on S, 15% on Ti, 12% on O"], "r²SCAN+rVV10 with spin–orbit coupling": []}, "nearest_atoms": ["O 0.00 -0.09 2.23", "H 0.00 0.09 3.18", "Ti -1.61 -1.15 1.33", "Ti 1.61 -1.15 1.33", "S 0.00 -2.35 2.71", "S 0.00 2.77 2.73", "S -1.70 1.37 0.38", "S 1.70 1.37 0.38", "S 0.00 -1.15 -0.50", "S 3.26 -0.13 2.83", "S -3.26 -0.13 2.83"], "next_states_found": [{"higher_by_eV": {"HSE06": 0.06}, "net_spin_μB": 1, "structure": "One O lies 0.61 Å inwards and 0.16 Å sideways from a site of S, with 1 H at 0.96 Å and 2 Ti at 2.09 Å. From it, that site's other neighbours are 1 S at 2.57 Å. One H lies 0.34 Å outwards from a site of S, with 1 O at 0.96 Å."}, {"higher_by_eV": {"HSE06": 0.12}, "net_spin_μB": 1, "structure": "One O lies 0.57 Å inwards and 0.13 Å sideways from a site of S, with 1 H at 0.97 Å and 2 Ti at 2.05 Å. From it, that site's other neighbours are 1 S at 2.42 Å. One H lies 0.83 Å inwards and 0.80 Å sideways from a site of S, with 1 O at 0.97 Å. Of the host's atoms, these have drawn together: S–S from 2.98 to 2.14 Å. Of the host's atoms, these have drawn apart: S–S from 2.03 to 2.50 Å."}]}, {"charge": -1, "method": "HSE06", "net_spin_μB": 0, "structure": "One O lies 0.59 Å inwards from a site of S, with 1 H at 0.96 Å and 2 Ti at 2.09 Å. From it, that site's other neighbours are 1 S at 2.51 Å. One H lies 0.37 Å outwards and 0.06 Å sideways from a site of S, with 1 O at 0.96 Å. Of the host's atoms, these have drawn together: S–S from 2.98 to 2.19 Å.", "Bader_charges_e": ["O -1.22", "H +0.59"], "one_electron_levels_in_the_gap_eV": {"HSE06": [], "r²SCAN+rVV10 with spin–orbit coupling": []}, "charge_correction_eV": 0.7, "nearest_atoms": ["O 0.00 0.02 2.18", "H 0.00 -0.02 3.14", "Ti -1.58 -1.06 1.34", "Ti 1.58 -1.06 1.34", "S 0.00 -2.43 2.68", "S 0.00 2.91 2.72", "S 0.00 -1.02 -0.51", "S -1.70 1.54 0.37", "S 1.70 1.54 0.37", "S 3.22 0.00 2.82", "S -3.22 0.00 2.82"], "next_states_found": [{"higher_by_eV": {"HSE06": 0.03}, "net_spin_μB": 0, "structure": "One O lies 0.57 Å inwards and 0.13 Å sideways from a site of S, with 1 H at 0.97 Å and 2 Ti at 2.05 Å. From it, that site's other neighbours are 1 S at 2.43 Å. One H lies 0.85 Å inwards and 0.80 Å sideways from a site of S, with 1 O at 0.97 Å. Of the host's atoms, these have drawn together: S–S from 2.98 to 2.15 Å. Of the host's atoms, these have drawn apart: S–S from 2.03 to 2.49 Å."}]}], "lowest_neutral_shapes_of_the_search": [{"method": "r²SCAN+rVV10, roughly, in the small cell", "above_the_lowest_eV": 0.0, "net_spin_μB": 1, "structure": "One O lies 0.58 Å inwards and 0.06 Å sideways from a site of S, with 1 H at 0.97 Å and 2 Ti at 2.13 and 2.15 Å. From it, that site's other neighbours are 1 S at 2.37 Å. One H lies 0.38 Å outwards and 0.19 Å sideways from a site of S, with 1 O at 0.97 Å."}, {"method": "r²SCAN+rVV10, roughly, in the small cell", "above_the_lowest_eV": 0.08, "net_spin_μB": 1, "structure": "One S lies 0.69 Å beyond the sheet's outer plane of atoms, with 1 S at 2.05 Å and 1 Ti at 2.43 Å. One O lies 0.62 Å inwards and 0.57 Å sideways from a site of S, with 1 H at 0.97 Å and 2 Ti at 2.01 and 2.08 Å. One H lies 0.34 Å outwards and 0.50 Å sideways from a site of S, with 1 O at 0.97 Å. A site of S is empty, and around it Ti–Ti is 3.48 Å, against 3.40 Å in the perfect sheet. Those two sites are 2.04 Å apart, in one plane of atoms. Of the host's atoms, these have drawn apart: S–Ti from 2.49 to 2.97 Å."}, {"method": "r²SCAN+rVV10, roughly, in the small cell", "above_the_lowest_eV": 0.09, "net_spin_μB": 1, "structure": "One O lies 0.57 Å inwards from a site of S, with 1 H at 0.97 Å and 2 Ti at 2.06 Å. From it, that site's other neighbours are 1 S at 2.43 Å. One H lies 0.82 Å inwards and 0.96 Å sideways from a site of S, with 1 O at 0.97 Å."}, {"method": "r²SCAN+rVV10, roughly, in the small cell", "above_the_lowest_eV": 0.7, "net_spin_μB": 1, "structure": "One O lies 0.50 Å inwards and 0.24 Å sideways from a site of S, with 1 S at 1.69 Å and 2 Ti at 2.04 and 2.13 Å. One H lies 1.53 Å beyond the sheet's outer plane of atoms, leaning from its nearest atom, with 1 S at 1.36 Å. Of the host's atoms, these have drawn apart: S–Ti from 2.49 to 3.51 Å."}], "run_times": ["r²SCAN+rVV10 single point in our DFT code (64 atoms): 19 s on 4 vCPUs (AMD EPYC).", "r²SCAN+rVV10 rough relaxations of the search, up to eight in turn, in our DFT code, 18 runs (65 atoms): 113 to 1,954 s each on 4 vCPUs (AMD EPYC 9755).", "relaxations with a learned potential, and not DFT (65 atoms): 8 s on one shared H100.", "r²SCAN+rVV10 single point in our DFT code, 5 runs (192 to 193 atoms): 86 to 363 s each on 16 vCPUs (AMD EPYC, AMD EPYC 9755, AMD EPYC 9R45).", "r²SCAN+rVV10 relaxation in our DFT code, in which at least one calculation stopped for want of memory, 5 runs (193 atoms): 766 to 1,854 s each on 16 vCPUs (AMD EPYC 9755).", "r²SCAN+rVV10 relaxation in our DFT code, 5 runs (193 atoms): 24 to 41 s each on one H100.", "r²SCAN+rVV10 relaxation in our DFT code, 11 runs (193 atoms): 292 to 1,821 s each on 16 vCPUs (AMD EPYC 9755).", "HSE06 single point in our DFT code (192 atoms): 16 s on one H200.", "HSE06 relaxation in our DFT code, 14 runs (193 atoms): 17 to 55 s each on one H100.", "HSE06 search for a lower electronic state in our DFT code, 5 runs (193 atoms): 61 to 93 s each on one H100.", "r²SCAN+rVV10 search for a lower electronic state in our DFT code, in which at least one calculation stopped for want of memory, 3 runs (193 atoms): 526 to 732 s each on 16 vCPUs (AMD EPYC 9755).", "r²SCAN+rVV10 search for a lower electronic state in our DFT code, 3 runs (193 atoms): 32 to 35 s each on one H100.", "screened hybrid single point in our DFT code (192 atoms): 53 s on one H100.", "screened hybrid single point with a search for a lower electronic state in our DFT code, 3 runs (193 atoms): 88 to 195 s each on one H100.", "rev-vdW-DF2 single point in our DFT code (192 atoms): 164 s on 16 vCPUs (AMD EPYC 9755).", "rev-vdW-DF2 relaxation with a search for a lower electronic state in our DFT code, 3 runs (193 atoms): 386 to 1,537 s each on 16 vCPUs (AMD EPYC 9755).", "r²SCAN+rVV10 spin–orbit single point in our DFT code (192 atoms): 19 s on one H100.", "r²SCAN+rVV10 spin–orbit single point with a search for a lower electronic state in our DFT code, 3 runs (193 atoms): 34 to 97 s each on one H100.", "r²SCAN+rVV10 search for a lower electronic state in our DFT code, 2 runs (193 atoms): 1,436 to 1,581 s each on 16 vCPUs (AMD EPYC 9755)."]}